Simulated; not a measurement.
{"fragment": "CH3C(CH)O", "formula": "C3H4O", "face": "CoAl(110)", "about": "Part of a network of reactions for the thermal atomic layer deposition of CoAl on itself. The slab was cut from the crystal at rev-vdW-DF2's lattice (a = 2.839 Å), and is 6.2 Å thick, with its lowest 50% of atoms held and Al and Co outermost. It's the face that NiAl and RhAl have lowest in rev-vdW-DF2, and its surface energy is 5% above that of CoAl's own lowest, (210), at the middle of the film's range of chemical potentials. In rev-vdW-DF2's tests of this slab with Cl, CO and an adatom, a finer k-mesh than the energies' moved an energy of adsorption by up to 0.02 eV (0.8%), a wider cell (where the site was the same) by 0.006 eV (0.3%), and more held layers by 0.04 eV (1.9%), where the percentages are of those energies' mean size. The clean slab has no moment in rev-vdW-DF2, but r²SCAN+rVV10 has a magnetic state that is 41 meV an atom lower, which isn't used.", "method": "Plane-wave PAW DFT. rev-vdW-DF2 made the structures and vibrations, from starts that learned potentials proposed, and r²SCAN+rVV10, optB88-vdW and RPBE are single points on those structures. optB88-vdW is close kin to rev-vdW-DF2, so their agreement shows little, and RPBE has no dispersion, so it binds large fragments too weakly. A star marks what is adsorbed. Each fragment is alone in its cell on a clean face, where a film that grows is crowded and rough. Energies are electronic, with no zero-point energy unless they say so. The slab is Al32Co32, with its lowest 32 atoms held, in a cell of 0.91 nm² by 22.5 Å, with a dipole correction. Its k-mesh is 2×2 shifted for structures and 3×3 shifted for energies, which are extrapolated from a Gaussian smearing of 0.2 eV. Each energy had a search for lower electronic states. rev-vdW-DF2's also tested for a magnet, and the other methods have spin only where it found one. Free molecules and solids were relaxed in rev-vdW-DF2 too, in cells and meshes of their own, and each method has one cutoff for them and the slab. Atoms count as bonded within 1.22 times the sum of their covalent radii plus 0.1 Å, and hollows of different stacking aren't told apart. Wavenumbers are with the slab held still, so by the reduced mass the stretch of a bond to one of its atoms is too low, by up to about half where that atom is much the lighter.", "search": "The learned potential PET-MAD relaxed 112 starts, which were made by docking it at random sites. It then tried 64 changes to the lowest. Another learned potential relaxed 144 more starts. DFT relaxed 5 of the proposed structures.", "known_errors": ["Against 9 binding energies of H, O and small molecules on Ru, Rh and Ir, derived from measurements, the mean absolute error was 0.33 eV (29% of the mean size) in rev-vdW-DF2, 0.49 (43%) in r²SCAN+rVV10, 0.33 (29%) in optB88-vdW and 0.29 (25%) in RPBE. In rev-vdW-DF2, all of them were too strong. RPBE's error is mostly that of NH₃ and two alkanes, which it binds too weakly or not at all. In rev-vdW-DF2, 7 differences between them of over 0.2 eV (0.61 on average) were 25% off, and 100% had the right sign. So rev-vdW-DF2 missed our pass mark (0.2 eV and 25%, with differences under 50% off and 85% right in sign). Trends between faces are barely tested. No measured case had a halogen, a precursor or a large ligand, or was on Mo or a compound.", "A random 75 early fragments were searched again, about three times as hard and from another seed. In rev-vdW-DF2 that found a state over 0.1 eV lower (3% of a mean formation energy) in 6 of them, by at most 0.8 eV. The larger ones among them had had about 50 to 65 starts on PET-MAD, where later ones have 112."], "formation_energy_eV": {"reaction": "3 CH4(g) + H2O(g) → CH3C(CH)O* + 5 H2(g)", "rev-vdW-DF2": 2.22, "r²SCAN+rVV10": 2.54, "optB88-vdW": 2.17, "RPBE": 3.52, "range": "1.35 eV, 52% of their mean size (0.37 eV without RPBE)", "signs": "agree"}, "in_rev-vdW-DF2": {"bonded": "C to 1 Al and 2 Co; C to 1 Co; O to 1 Al", "bonds_to_the_slab_Å": {"C1–Co(s)": [1.96, 2.07], "C1–Al(s)": [2.19], "C3–Co(s)": [2.3], "O8–Al(s)": [1.84]}, "own_bonds_Å": {"C1–H2": 1.12, "C1–C3": 1.43, "C3–C4": 1.5, "C4–H5": 1.1, "C4–H6": 1.1, "C4–H7": 1.1, "C3–O8": 1.33}, "bader_charge_e": -1.27, "bader_charges_e": {"C1": -0.64, "H2": -0.02, "C3": 0.59, "C4": 0.03, "H5": 0.01, "H6": 0.03, "H7": 0.03, "O8": -1.29}, "work_function_eV": {"clean": 5.0, "with_it": 4.69}, "d_band_centre_of_the_bonded_atoms_when_clean_eV": -0.72, "largest_move_of_a_slab_atom_Å": 0.25, "poses_and_their_eV_above_it_on_the_structures_mesh": [["C to 1 Al and 2 Co; C to 1 Co; O to 1 Al", 0.0], ["C to 1 Al and 2 Co; C to 1 Co; O to 2 Al and 1 Co", 0.02], ["C to 1 Al and 2 Co; C to 1 Co; O to 2 Al", 0.05], ["C to 1 Al and 1 Co; C to 1 Al; O to 1 Al and 1 Co", 0.09], ["C to 1 Al and 1 Co; C to 1 Co; O to 1 Al and 1 Co", 0.31]], "structure_Å": "C1 0.00 0.00 1.33; H2 0.75 -0.56 1.94; C3 -0.34 1.20 2.04; C4 0.43 1.66 3.24; H5 1.45 1.25 3.27; H6 0.49 2.76 3.26; H7 -0.11 1.35 4.15; O8 -1.54 1.77 1.89; Al(s) 1.44 -0.86 -0.07; Co(s) -1.07 -0.74 -0.14; Co(s) 0.50 1.42 -0.08; Al(s) -2.09 1.56 0.15"}, "run_times": ["a search for a fragment's poses with the learned potential PET-MAD (72 atoms): 302 s on 16 vCPUs (AMD EPYC).", "relaxations with a learned potential, and not DFT (72 atoms): 26 s on one shared H100.", "rev-vdW-DF2 relaxation of a slab, 6 runs (64 to 72 atoms): 17 to 172 s each on 16 vCPUs (AMD EPYC).", "rev-vdW-DF2 single point on a slab, with a search for lower electronic states, 4 runs (64 to 72 atoms): 11 to 865 s each on 16 vCPUs (AMD EPYC).", "r²SCAN+rVV10 single point on a slab, with a search for lower electronic states, 2 runs (64 to 72 atoms): 62 to 75 s each on 16 vCPUs (AMD EPYC).", "optB88-vdW single point on a slab, with a search for lower electronic states, 2 runs (64 to 72 atoms): 23 to 43 s each on 16 vCPUs (AMD EPYC).", "RPBE single point on a slab, with a search for lower electronic states, 2 runs (64 to 72 atoms): 15 to 32 s each on 16 vCPUs (AMD EPYC).", "rev-vdW-DF2 force constants of an adsorbate by finite differences in the DFT code, 2 runs (72 atoms): 186 to 191 s each on 16 vCPUs (AMD EPYC)."]}